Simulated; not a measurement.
{"formula": "BaNdGaO4", "space_group": "P2_12_12_1", "property": "point defect", "of": {"defect": "N on O's site", "site": ["O", "4a", 0.1648, 0.7504, 0.4707]}, "method": {"name": "r²SCAN supercell at one k-point, searched from several starting structures in PBEsol, relaxed in VASP, given its energies by single points in our DFT code, corrected for its size, and set against HSE06's band edges", "program": "VASP 6.6.1 for the supercells' structures, with our DFT code for their energies, our DFT code for the band edges and the permittivity, and pydefect 0.10.1 for the correction", "known_error": "Twenty-four acceptors' levels were 0.26 eV from measured ones on average, and mostly too deep; formation energies were 0.5 eV off for Schottky and Frenkel pairs, nearly all in halides, and a like calculation of neutral oxygen vacancies was 0.8 eV off. All those tests but the oxygen vacancies' had VASP's energies for the supercells, and not our DFT code's. The cells weren't relaxed again in our DFT code, which would usually change the energies only slightly. A capture's relaxation and emission peak are more sensitive to that."}, "notes": ["Aligned by the mean electrostatic potential, HSE06's valence-band top lies 0.76 eV below r²SCAN's, and its conduction-band bottom 0.23 eV above r²SCAN's, whose gap is 4.49 eV with the supercell's settings. The 4f electrons of Nd are held in the core, so any band edge, level or trapping that they would bring is left out. Unless it is said below, a deep level stays put while those edges move, so its depth changes by that edge's shift.", "Each charge's spin was chosen at a k-point that splits degenerate levels, and in PBEsol unless another came close there, so a higher one may be the true one. Only the nearest neighbours are listed, so longer bonds may be left out. HSE06 often makes so wide a gap too narrow, by a few tenths of an eV or, in the widest, by over 2 eV, so levels may lie further from one edge or both than is given, and one just inside the true gap may be missed. The edges' error also passes into the formation energies of charged states, and of those with a shallow or localised carrier.", "The remaining notes are on the crystal's structure and ground state.", "Nd is calculated as trivalent, with its 4f electrons held in the core, so their moment and levels are left out. Its PAW file is pslibrary's, regenerated with an added f projector that was set by agreement with VASP.", "The gap in r²SCAN is usually too narrow, but the 4f levels that are left out, above all Pr's and Tb's, can really lie inside a wide gap, and make the real one narrower still."], "caution": "Some of these results are doubtful; see the notes after them.", "structure": {"cell": {"a": 5.861, "b": 7.113, "c": 9.942}, "sites": [["Ba", "4a", 0.0058, 0.0797, 0.4211], ["Nd", "4a", 0.0136, 0.2476, 0.7996], ["Ga", "4a", 0.0134, 0.5347, 0.4172], ["O", "4a", 0.0009, 0.9017, 0.9227], ["O", "4a", 0.1648, 0.7504, 0.4707], ["O", "4a", 0.2436, 0.4469, 0.3036], ["O", "4a", 0.2445, 0.9859, 0.183]], "relaxed_in": "r²SCAN", "starting_structure": "a measured one from the Crystallography Open Database"}, "values": {"host_band_gap_eV": 5.47, "stable_charges": null, "transition_levels": [{"charges": "+3/+2", "above_valence_band_eV": null, "below_conduction_band_eV": null}, {"charges": "+2/+1", "above_valence_band_eV": null, "below_conduction_band_eV": null}, {"charges": "+1/0", "above_valence_band_eV": null, "below_conduction_band_eV": null}, {"charges": "0/-1", "above_valence_band_eV": 2.21, "below_conduction_band_eV": 3.26}], "formation_energy_with_fermi_level_at_valence_band_top_eV": {"+3": null, "+2": null, "+1": null, "0": 2.46, "-1": 4.68}, "formation_energy_with_fermi_level_in_mid_gap_eV": 1.94, "growth_for_these_energies": {"favours_the_defect": "most", "chemical_potentials_from_elements_at_0_K_eV": {"N": -1.03, "O": -3.84}, "in_equilibrium_with": ["N₂ gas at 1000 K and 1 bar", "solid Ba₆Nd₂Ga₄O₁₅ from the Materials Project", "solid GaN from the Materials Project", "solid Nd₂O₃ from the Materials Project"]}, "unpaired_electrons": {"+3": null, "+2": null, "+1": 0, "0": 1, "-1": 0}, "capture_of_a_carrier": {"charge_before": 0, "captures": "electron", "zero_phonon_line_eV": 3.26, "relaxation_energy_eV": 0.9, "mean_phonon_energy_meV": 49, "huang_rhys_factor": 18.3, "classical_barrier_to_nonradiative_capture_eV": 1.54, "emission_peak_if_radiative_eV": 2.36, "emission_width_at_300_K_eV": 0.58}}, "ground_state": {"method": "r²SCAN", "program": "our DFT code", "energy_above_hull_meV_per_atom": 0, "magnetic_order_without_4f_moments": "none"}, "notes_on_the_results": {"notes": ["Charges from +3 to −1 were calculated, in a supercell of 112 atoms whose images lie 12.2 Å apart. There, at one mean-value k-point, away from Γ, VASP relaxed 19 defect structures with PBEsol, and then, with r²SCAN, the best at each charge that the defect held. A relaxation stops, often at its first step in the second functional, once it is predicted to gain under 4 meV more in the first or 8 meV in the second, and that gain is counted. One that runs out of steps may have up to 50 meV left. The size correction (after Kumagai and Oba) uses a static permittivity of 17.2 to 19.2 by axis. Of three sites it is on the one that is lowest at a charge of −1, by 0.19 and 0.33 eV in PBEsol. Its other charges were started only there, and on another site its levels may differ. Of the four sites that O has, only three were calculated.", "The formation energies and levels are from single points in our DFT code with r²SCAN, at the same k-point, on the structures that VASP relaxed: the perfect cell's and the defect's at charges of +3, +2, +1, 0 and −1. The elements' energies are our DFT code's too, as the chemical potentials are. The structures, the spins, the orbitals that decide which states count and the relaxation that follows a capture are VASP's. So are r²SCAN's own gap and band edges above, and the energy by which the perfect crystal traps a carrier, which therefore compares only roughly with the energies here. Our DFT code holds the 4f electrons of Nd in the core too, with an f projector that was set by agreement with VASP.", "At a charge of −1, it has 2 Ga at 1.91 to 2.27 Å, 2 Nd at 2.48 to 2.52 Å and 1 Ba at 2.67 Å, where O had 1 Ga at 1.85 Å, 2 Nd at 2.51 to 2.54 Å and 1 Ba at 2.57 Å, and lies 0.3 Å off the site. At a charge of 0, with one unpaired electron and 75% of the atoms' spin on one N, it has 2 Ga at 1.94 to 2.49 Å, 2 Nd at 2.56 Å and 1 Ba at 2.68 Å, where O had 1 Ga at 1.85 Å, 2 Nd at 2.51 to 2.54 Å and 1 Ba at 2.57 Å. At a charge of +2, with one unpaired electron and 89% of the atoms' spin on one N and one O, it has 1 O at 1.40 Å, 1 Ga at 1.89 Å and 1 Nd at 2.41 Å, where O had 1 Ga at 1.85 Å, 2 Nd at 2.51 to 2.54 Å and 1 Ba at 2.57 Å (of which 1 Ba is now 3.02 Å away and 1 Nd is now 3.60 Å away), and lies 1.0 Å off the site, and one Ga atom has moved 0.7 Å off its site. At a charge of +3, with two unpaired electrons and 80% of the atoms' spin on one N and one O, it has 1 O at 1.29 Å, 1 Ga at 1.98 Å and 1 Nd at 2.52 Å, where O had 1 Ga at 1.85 Å, 2 Nd at 2.51 to 2.54 Å and 1 Ba at 2.57 Å (of which 1 Ba is now 3.40 Å away and 1 Nd is now 3.87 Å away), and lies 1.4 Å off the site, and one Ga atom has moved 0.8 Å off its site.", "At a charge of +1 it or the atoms near it can rearrange, but the best such structure that was found misses being stable by 0.28 eV where it comes nearest: it has 1 O at 1.63 Å, 1 Ga at 1.86 Å and 1 Nd at 2.37 Å, where O had 1 Ga at 1.85 Å, 2 Nd at 2.51 to 2.54 Å and 1 Ba at 2.57 Å (of which 1 Ba is now 2.84 Å away and 1 Nd is now 3.14 Å away), and lies 0.6 Å off the site.", "At a charge of 0 the defect can capture an electron from the conduction-band bottom, which frees 3.26 eV. The atoms then move, by 2.8 amu^½ Å in mass-weighted distance, and give 0.90 eV to phonons, so the emission peaks at 2.36 eV. Of that relaxation, 0.31 eV is the correction for the cell's size, mostly for the ions' polarisation beyond it. The motion and its forces are only those within the cell. By the forces that set off that motion, the phonons' mean energy is 49 meV, and so the Huang–Rhys factor is 18. That makes the band 0.50 eV wide at half its height in the cold, and 0.58 eV at 300 K. The two states' parabolas cross 1.5 eV up, which is the classical barrier to capture without light. Any error in HSE06's gap passes into these energies. Stiff modes rule the phonons' mean energy, so the Huang–Rhys factor is a lower bound. The electron is taken from its band's edge, though by this method it first traps itself in this crystal, by 0.83 eV, which would lower the zero-phonon line by as much. In our tests in GaN, this method's emission peaks were 0.15 to 0.9 eV too low.", "The closed shell at a charge of +1 came out unstable beside a stable open one, from whose structure it wasn't started. So a lower form or spin of it may have been missed, and its energy and levels aren't settled.", "These numbers aren't settled, and are only for information. With the Fermi level at the valence-band top, the formation energy came out at 0.93 eV at a charge of +1.", "N₂ and O₂ are taken as no richer than at 1000 K and 1 bar, and all else is at 0 K. With the Fermi level near enough to the valence-band top, or less than 0.80 eV below the conduction-band bottom, its energy is below zero, so it would form until it had pushed the Fermi level back.", "With two or more holes, this defect may have a lower structure than the search found, since the atoms around it can then bond or move in more ways than were tried. So the values that this is likeliest to change aren't given, and the others are for the structures that were found."]}, "run_times": {"this_property": ["Our DFT code, r²SCAN single point (28 atoms, 24 k-points): 18 s on 4 vCPUs (AMD EPYC).", "Our DFT code, HSE06 single point with band energies (28 atoms, 18 k-points, bands at 2 k-points): 4.8 min on 16 vCPUs (Intel Xeon).", "Our DFT code, r²SCAN single point with band energies (28 atoms, 60 k-points, bands at 4 k-points): 39 s on 4 vCPUs (AMD EPYC).", "Our DFT code, r²SCAN DFPT Γ-point phonons, permittivity and Born charges with their ground state (28 atoms, 24 k-points, 96-point k-mesh for the field's response in a reduced basis): 17 min on 16 vCPUs (AMD EPYC).", "pydefect, finite-size charge corrections, 22 runs: 2 to 4 s each on 4 vCPUs, summing to 66 s.", "Our DFT code, r²SCAN single point, 6 runs (112 atoms, 1 k-point): from 17 s (charged cell) to 58 s (spin-polarised) on 16 vCPUs (Intel Xeon), summing to 3.9 min.", "Its runs, timed or not, include those on the perfect crystal, and any on an element, but not those behind its hull of competing phases."]}}